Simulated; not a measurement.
{"material": "amorphous SiO₂/largely crystalline HfO₂ with an oxide layer of 75% Gd and 25% Zr", "family": "dipole layers between amorphous silica and largely crystalline hafnia", "design": {"dopant": "Zr", "codopant": "Gd", "share": 75}, "added_cations_1e14_per_cm2": {"Gd": 5.44, "Zr": 1.81}, "method": "Learned potentials made this structure. NEP89 quenched the two films, and PET-MAD relaxed them, and then, with every mass set to 25 u, melted the middle of the stack at 5000 K, held it at 3200 K for 4.5 ps, cooled it to 1400 K in 9 ps and then to 100 K, and relaxed it. r²SCAN in VASP at 420 eV (PAW, Γ point, dipole correction) then relaxed it for up to 12 steps, towards 0.12 eV/Å. Atoms tagged 0 stayed where the potentials put them, and those tagged 2 moved as one body. A threshold shift is the vacuum step of a blank, which is the same stack with a layer of HfO₂, less this stack's. The learned potential is poor for open 4f shells, so it melted Y in place of Gd, and only the DFT relaxation tells the two apart. There Gd is trivalent, with its 4f electrons held in the core, so their levels are left out of the gap. Our DFT code has no PAW file of Eu, Gd or Yb with 4f in the core, so VASP calculated these cells. The undoped ones are our DFT code's.", "check_against_measurements": "This method missed its check: for six elements, differences between mean shifts were 0.32 V off, where 0.25 was allowed and predicting no change gives 0.44. That supports a large change's direction, and not its size. The other quantities are unchecked. Measured with Gd alone, in other stacks: about −0.35 V from a cap of unknown dose, though +0.11 V without the gate's silicon overlayer (Caraveo-Frescas et al., Applied Physics Letters, 2012). No measured shift was compared for Zr.", "limits": "There is no silicon channel, gate metal or fixed charge, and the layer was put at the interface by hand. The potentials have no explicit long-range electrostatics. PET-MAD's energies favour large dipoles more than r²SCAN's do, so it probably exaggerates differences between layers. The slab's free faces can set its gap. The melt's height is fixed by an assumed volume for each oxide, which the added thickness mostly repeats.", "note": "This is one small glass. Its step scatters from glass to glass by 0.6 to 1.2 V, depending on the layer, so only the mean of many is a prediction. A state's shares are of its weight inside VASP's PAW spheres, and another division would give other shares.", "zero_of_the_shifts": "The blank only adds HfO₂ to HfO₂, which should shift nothing, yet its vacuum step lies 0.26 ± 0.05 V from that of the stack with no layer, for an unknown cause. So the zero of these shifts is unsure by about that much, and those from the blank were mostly more negative than the measured ones. This layer's mean shift is negative from the blank and positive from the stack with no layer, so the calculation doesn't show which way it moves a threshold.", "threshold_shift_of_all_cells_V": {"mean": -0.244, "standard_error": 0.07, "cells": 128, "mean_from_the_stack_with_no_layer": 0.021}, "r2SCAN": {"vacuum_step_hafnia_less_silica_eV": -1.013, "slab_gap_eV": 4.265, "highest_filled_state_shares": {"Si": 0.0, "O": 0.94, "Hf": 0.05, "Gd": 0.01, "Zr": 0.0}, "lowest_empty_state_shares": {"Si": 0.0, "O": 0.14, "Hf": 0.83, "Gd": 0.02, "Zr": 0.0}, "threshold_shift_V": -0.228, "largest_force_left_eV_per_angstrom": 0.138, "dopants": {"Gd": {"effective_coordination_number": 4.6, "oxygen_bond_angstrom": 2.264, "share_of_its_oxygens_on_Si": 0.76, "share_of_its_oxygens_on_Hf": 0.4}, "Zr": {"effective_coordination_number": 4.02, "oxygen_bond_angstrom": 2.026, "share_of_its_oxygens_on_Si": 0.25, "share_of_its_oxygens_on_Hf": 0.5}}, "Si_O_Si_bridges": 36, "oxygens_on_one_Si": 24, "O_O_bonds": 0}, "structure_from_the_learned_potentials": {"cell_angstrom": [10.5, 10.5, 29.0], "elements": "Si Si O O O O Si Si O Si Si Si O O Si O O O O O Si Si Si O Si Si O O Si Si O Si O O O O O Si Si O O O O O O O O O O O Si O Si O O O Si O O O Si O O O O O O O O Si Si O O O O O Hf Hf Hf O O O Hf O O O O O Hf O Hf O Hf O O O O Hf O O Hf O Hf Hf Hf O O Hf Hf O Hf O O O O O Hf O O O O O Hf Hf Hf O Hf O Hf O O O O O O Hf O O O O O Hf O Hf Gd O Zr O Gd O O O O Gd O O Zr O O Gd Gd O Gd O O", "tags": "111011101000100000101010100111110001000011100110010010100101111001100101112111111212122221212121122212221112112222121112212121122211112222221121111111111111111111111", "positions_angstrom": [[0.258, 1.067, 13.412], [8.458, 0.724, 9.101], [2.081, 5.8, 9.518], [2.651, 1.291, 7.091], [3.105, 6.721, 12.563], [0.237, 8.241, 11.272], [4.128, 7.9, 12.098], [8.625, 1.405, 5.982], [8.018, 6.13, 11.391], [2.862, 2.906, 7.022], [1.826, 6.92, 8.374], [10.411, 3.842, 5.932], [1.78, 2.473, 16.339], [6.499, 3.457, 7.255], [7.624, 4.631, 7.299], [4.256, 3.054, 6.1], [7.015, 5.874, 6.475], [8.949, 10.359, 5.559], [4.198, 9.068, 13.164], [7.37, 8.236, 5.433], [0.515, 9.284, 10.074], [3.783, 0.12, 7.129], [2.516, 4.253, 9.828], [3.461, 9.398, 6.097], [7.157, 7.482, 11.587], [7.291, 8.768, 8.64], [8.755, 1.414, 7.625], [5.459, 2.318, 12.692], [7.656, 9.515, 18.187], [7.837, 4.772, 10.497], [5.079, 2.163, 15.132], [0.441, 7.936, 16.412], [2.096, 7.242, 5.228], [6.136, 8.044, 7.749], [7.091, 1.838, 5.495], [10.368, 7.788, 14.893], [9.135, 4.276, 6.845], [0.604, 6.722, 5.716], [6.324, 7.329, 6.286], [3.176, 3.6, 8.48], [0.156, 2.532, 12.644], [10.016, 1.397, 14.868], [7.88, 1.768, 10.163], [7.843, 4.937, 8.863], [9.776, 2.42, 5.35], [7.272, 8.142, 10.112], [1.226, 8.342, 8.916], [1.421, 3.504, 6.515], [3.222, 7.095, 7.551], [9.173, 3.962, 10.919], [3.409, 7.758, 6.073], [8.639, 8.682, 7.68], [6.34, 2.319, 14.076], [4.869, 7.239, 5.564], [1.76, 10.315, 10.427], [10.0, 7.893, 5.451], [8.78, 8.806, 6.032], [4.192, 0.624, 11.007], [7.026, 10.352, 8.887], [6.417, 4.175, 10.978], [0.115, 3.798, 11.559], [3.033, 4.214, 14.014], [1.171, 3.507, 10.356], [5.224, 0.85, 6.904], [3.758, 9.966, 8.59], [7.737, 9.763, 16.552], [3.691, 4.039, 10.894], [0.204, 5.249, 5.095], [0.657, 6.54, 7.333], [3.354, 10.02, 10.169], [5.748, 2.313, 6.383], [9.732, 10.259, 9.602], [7.223, 3.653, 14.184], [1.858, 1.169, 13.807], [7.986, 2.57, 23.9], [6.775, 0.481, 18.428], [7.734, 2.565, 18.646], [4.978, 4.328, 19.79], [5.1, 7.872, 19.753], [6.903, 8.043, 18.409], [3.759, 4.374, 18.091], [2.736, 6.074, 23.893], [10.18, 7.874, 19.737], [10.428, 2.572, 23.842], [10.274, 4.352, 15.241], [7.988, 6.068, 23.895], [2.729, 9.573, 23.897], [10.382, 7.825, 21.886], [9.132, 7.821, 23.472], [7.697, 5.859, 16.4], [6.546, 9.569, 22.372], [9.158, 2.586, 20.081], [9.133, 0.818, 23.474], [1.11, 6.342, 19.983], [7.659, 4.316, 22.083], [6.324, 6.127, 20.151], [8.93, 9.586, 19.232], [3.88, 0.821, 23.473], [5.132, 0.82, 21.888], [7.661, 0.817, 22.086], [2.582, 2.664, 18.429], [5.132, 7.819, 21.886], [3.88, 7.822, 23.47], [3.882, 4.322, 23.474], [10.48, 0.859, 19.748], [6.219, 9.555, 20.367], [1.28, 4.327, 18.363], [1.296, 6.074, 22.366], [7.613, 5.983, 18.401], [6.508, 4.283, 18.462], [6.546, 6.068, 22.371], [7.66, 7.821, 22.084], [5.132, 4.32, 21.889], [10.383, 0.821, 21.887], [0.837, 9.506, 20.226], [10.429, 6.073, 23.84], [2.604, 6.018, 18.457], [4.385, 1.28, 17.829], [6.364, 2.478, 20.21], [2.41, 7.825, 22.078], [2.411, 0.824, 22.081], [4.486, 10.075, 15.777], [6.545, 2.567, 22.373], [0.436, 0.996, 16.611], [1.293, 9.574, 22.367], [3.884, 9.616, 19.473], [5.057, 0.745, 19.769], [10.424, 9.574, 23.842], [1.297, 2.573, 22.369], [2.735, 2.573, 23.898], [1.151, 2.561, 20.165], [9.549, 1.343, 17.94], [7.395, 2.434, 16.633], [6.974, 0.811, 14.328], [5.171, 9.569, 23.84], [9.133, 4.318, 23.47], [5.177, 2.569, 23.846], [5.178, 6.073, 23.846], [7.981, 9.57, 23.905], [2.411, 4.323, 22.083], [3.813, 6.042, 20.082], [10.277, 4.321, 19.694], [10.383, 4.319, 21.884], [5.93, 0.805, 16.412], [4.004, 0.594, 13.613], [1.83, 7.197, 16.845], [1.383, 3.431, 14.497], [5.556, 7.018, 11.91], [0.863, 7.081, 12.884], [3.839, 2.558, 20.001], [7.636, 8.364, 12.816], [4.05, 7.501, 18.039], [9.063, 6.11, 19.825], [5.795, 2.138, 10.522], [10.03, 10.28, 12.906], [9.958, 7.645, 17.689], [8.396, 4.145, 15.839], [3.721, 8.501, 10.651], [1.595, 0.793, 18.356], [8.474, 9.587, 14.292], [4.583, 4.834, 12.573], [0.583, 4.984, 12.549], [3.156, 9.426, 17.392], [8.968, 4.214, 18.055], [0.94, 9.554, 16.453]]}, "structure_after_r2SCAN": {"cell_angstrom": [10.5, 10.5, 29.0], "elements": "Si Si O O O O Si Si O Si Si Si O O Si O O O O O Si Si Si O Si Si O O Si Si O Si O O O O O Si Si O O O O O O O O O O O Si O Si O O O Si O O O Si O O O O O O O O Si Si O O O O O Hf Hf Hf O O O Hf O O O O O Hf O Hf O Hf O O O O Hf O O Hf O Hf Hf Hf O O Hf Hf O Hf O O O O O Hf O O O O O Hf Hf Hf O Hf O Hf O O O O O O Hf O O O O O Hf O Hf Gd O Zr O Gd O O O O Gd O O Zr O O Gd Gd O Gd O O", "tags": "111011101000100000101010100111110001000011100110010010100101111001100101112111111212122221212121122212221112112222121112212121122211112222221121111111111111111111111", "positions_angstrom": [[0.486, 1.106, 13.262], [8.471, 0.727, 9.098], [2.1, 5.824, 9.53], [2.651, 1.291, 7.091], [3.217, 6.782, 12.527], [0.19, 8.19, 11.154], [4.232, 7.974, 12.1], [8.625, 1.405, 5.982], [8.083, 6.149, 11.402], [2.862, 2.906, 7.022], [1.826, 6.92, 8.374], [10.411, 3.842, 5.932], [2.016, 2.709, 16.115], [6.499, 3.457, 7.255], [7.624, 4.631, 7.299], [4.256, 3.054, 6.1], [7.015, 5.874, 6.475], [8.949, 10.359, 5.559], [4.289, 9.148, 13.154], [7.37, 8.236, 5.433], [0.522, 9.288, 10.026], [3.783, 0.12, 7.129], [2.541, 4.274, 9.814], [3.461, 9.398, 6.097], [7.269, 7.531, 11.589], [7.291, 8.768, 8.64], [8.755, 1.414, 7.625], [5.685, 2.344, 12.503], [7.966, 9.83, 18.082], [7.877, 4.812, 10.487], [5.429, 2.4, 14.94], [0.727, 8.161, 16.247], [2.096, 7.242, 5.228], [6.136, 8.044, 7.749], [7.091, 1.838, 5.495], [10.629, 7.914, 14.76], [9.135, 4.276, 6.845], [0.604, 6.722, 5.716], [6.324, 7.329, 6.286], [3.176, 3.6, 8.48], [0.25, 2.506, 12.445], [10.239, 1.472, 14.701], [7.902, 1.804, 10.126], [7.843, 4.937, 8.863], [9.776, 2.42, 5.35], [7.338, 8.148, 10.1], [1.26, 8.371, 8.864], [1.421, 3.504, 6.515], [3.222, 7.095, 7.551], [9.209, 3.997, 10.885], [3.409, 7.758, 6.073], [8.639, 8.682, 7.68], [6.643, 2.465, 13.826], [4.869, 7.239, 5.564], [1.775, 10.295, 10.425], [10.0, 7.893, 5.451], [8.78, 8.806, 6.032], [4.203, 0.685, 10.971], [7.026, 10.352, 8.887], [6.436, 4.238, 10.905], [0.179, 3.78, 11.42], [3.245, 4.317, 13.934], [1.173, 3.483, 10.177], [5.224, 0.85, 6.904], [3.758, 9.966, 8.59], [8.028, 10.049, 16.43], [3.692, 4.059, 10.898], [0.204, 5.249, 5.095], [0.657, 6.54, 7.333], [3.374, 10.046, 10.168], [5.748, 2.313, 6.383], [9.75, 10.277, 9.573], [7.497, 3.83, 13.877], [2.07, 1.337, 13.655], [8.397, 2.885, 23.614], [7.134, 0.839, 18.229], [8.127, 2.896, 18.41], [5.37, 4.62, 19.517], [5.5, 8.156, 19.49], [7.268, 8.316, 18.2], [4.137, 4.649, 17.843], [3.147, 6.389, 23.608], [10.559, 8.167, 19.514], [10.839, 2.887, 23.557], [10.496, 4.536, 14.993], [8.399, 6.383, 23.609], [3.141, 9.888, 23.612], [10.793, 8.14, 21.6], [9.544, 8.136, 23.187], [7.97, 6.146, 16.144], [6.957, 9.884, 22.087], [9.542, 2.921, 19.843], [9.545, 1.134, 23.189], [1.51, 6.665, 19.729], [8.07, 4.631, 21.797], [6.725, 6.423, 19.89], [9.307, 9.883, 19.042], [4.291, 1.136, 23.187], [5.543, 1.134, 21.602], [8.072, 1.132, 21.801], [2.94, 2.956, 18.167], [5.544, 8.134, 21.6], [4.291, 8.137, 23.184], [4.293, 4.636, 23.188], [10.863, 1.159, 19.507], [6.665, 9.862, 20.066], [1.668, 4.629, 18.135], [1.708, 6.389, 22.081], [8.021, 6.291, 18.148], [6.897, 4.6, 18.201], [6.957, 6.383, 22.086], [8.071, 8.136, 21.799], [5.543, 4.635, 21.604], [10.794, 1.136, 21.601], [1.232, 9.804, 19.952], [10.84, 6.388, 23.554], [2.999, 6.296, 18.231], [4.73, 1.571, 17.596], [6.743, 2.808, 19.949], [2.821, 8.14, 21.793], [2.822, 1.139, 21.795], [4.864, 10.32, 15.603], [6.956, 2.882, 22.087], [0.716, 1.225, 16.415], [1.705, 9.889, 22.082], [4.305, 9.911, 19.256], [5.423, 1.069, 19.514], [10.835, 9.889, 23.556], [1.708, 2.888, 22.084], [3.146, 2.888, 23.613], [1.536, 2.849, 19.896], [9.875, 1.639, 17.746], [7.732, 2.72, 16.412], [7.303, 0.992, 14.153], [5.582, 9.884, 23.554], [9.544, 4.633, 23.184], [5.588, 2.884, 23.561], [5.59, 6.388, 23.56], [8.392, 9.885, 23.62], [2.822, 4.638, 21.797], [4.216, 6.327, 19.828], [10.648, 4.636, 19.433], [10.794, 4.634, 21.598], [6.29, 1.076, 16.215], [4.233, 0.741, 13.491], [2.137, 7.482, 16.709], [1.565, 3.549, 14.237], [5.671, 7.118, 11.926], [0.966, 7.093, 12.765], [4.213, 2.856, 19.732], [7.804, 8.428, 12.777], [4.423, 7.788, 17.808], [9.456, 6.403, 19.605], [5.782, 2.203, 10.319], [10.347, 10.25, 12.816], [10.212, 7.868, 17.492], [8.613, 4.414, 15.555], [3.801, 8.548, 10.649], [1.942, 1.067, 18.106], [8.732, 9.673, 14.223], [4.771, 4.924, 12.502], [0.788, 4.931, 12.384], [3.465, 9.705, 17.192], [9.336, 4.539, 17.801], [1.183, 9.779, 16.248]]}, "run_times": ["melt and quench of 2 cells with the learned potential PET-MAD, 64 runs (165 atoms): 2,067 to 12,737 s each on 4 vCPUs (AMD EPYC, Intel Xeon).", "r²SCAN relaxation in VASP, 128 runs (165 atoms): 1,001 to 4,158 s each on 16 vCPUs (AMD EPYC, Intel Xeon).", "HSE06 single point in VASP, 4 runs (165 atoms): 1,374 to 1,859 s each on 16 vCPUs (AMD EPYC, Intel Xeon)."]}